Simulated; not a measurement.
{"formula": "MgZr5Al3", "space_group": "P6_3/mcm", "property": "relaxed structure and formation energy", "method": {"name": "r²SCAN", "program": "dft", "known_error": "On alloys and other crystals with few anions or none in our tests, it missed measured formation enthalpies by 0.05 eV per atom and volumes by 1.5% on average. Its competing phases and elements may have used any of our builds. Put on one zero, their energies agreed within 0.13 meV per atom in nine of ten, but about one magnetic run in fifty ended in another state."}, "notes": ["A learned potential took the relaxation's first steps, and DFT finished it. No distortion of lower symmetry was looked for, except any that an order of spins or orbitals brings, so the crystal may be unstable against one.", "The hull is built from a list of measured and predicted phases of these elements, in the same method. Most of those were relaxed by a learned potential and then loosely by DFT, which in a few left the potential's cell as it was.", "In our tests the cohesive energies of 22 transition metals missed by 0.4 eV per atom on average, and a compound carries its elements' errors in proportion.", "The states at the Fermi level are averaged over about 0.1 eV.", "A label such as Zr1 counts that element's sites, in the structure's order.", "The formation energy is relative to hcp Mg, ω-Zr (lower in r²SCAN than its usual form) and fcc Al.", "Our list of phases has no other structure of this formula, so none was compared."], "structure": {"cell": {"a": 8.473, "c": 5.863}, "sites": [["Mg", "2b", 0, 0, 0], ["Zr", "4d", "1/3", "2/3", 0], ["Zr", "6g", 0.3179, 0, 0.25], ["Al", "6g", 0.6501, 0, 0.25]], "relaxed_in": "r²SCAN", "before_relaxation": {"source": "a calculated one from the Alexandria database", "space_group": "P6_3/mcm", "cell": {"a": 8.491, "c": 5.867}, "sites": [["Mg", "2b", 0, 0, 0], ["Zr", "4d", "1/3", "2/3", 0], ["Zr", "6g", 0.3187, 0, 0.25], ["Al", "6g", 0.6506, 0, 0.25]]}}, "values": {"formation_energy_eV_per_atom": -0.387, "energy_above_hull_meV_per_atom": 16, "cohesive_energy_eV_per_atom": 4.94, "band_gap_eV": 0.0, "states_at_fermi_level_per_eV_per_atom": 0.76, "unenhanced_sommerfeld_coefficient_mJ_per_K2_per_mol_of_atoms": 1.8, "density_g_per_cm3": 5.12, "volume_Å3_per_atom": 20.25, "magnetic_order": "none", "dimensions_of_bonding": 3, "is_polar": false, "nearest_neighbours_Å": {"Zr–Al": 2.81, "Mg–Mg": 2.93, "Zr–Zr": 2.93}, "neighbours": {"Mg": "2 Mg at 2.93 Å, 6 Zr at 3.07 Å and 6 Al at 3.31 Å", "Zr1": "8 Zr (2 at 2.93 and 6 at 3.24 Å) and 6 Al at 3.12 Å", "Zr2": "5 Al (1 at 2.81, 2 at 2.84 and 2 at 2.94 Å), 2 Mg at 3.07 Å and 4 Zr at 3.24 Å", "Al": "9 Zr at 2.81 to 3.12 Å and 2 Mg at 3.31 Å"}, "shortest_distances_of_other_pairs_Å": {"Al–Al": 3.88}, "lowest_mixture_of_other_formulas": [{"formula": "Zr4Al3", "space_group": "P6/mmm", "share_of_atoms": 0.778, "formation_energy_eV_per_atom": -0.512, "structure_is_from": "the Materials Project"}, {"formula": "MgZr", "space_group": "P4/nmm", "share_of_atoms": 0.222, "formation_energy_eV_per_atom": -0.023, "structure_is_from": "OQMD"}], "energy_above_that_mixture_meV_per_atom": 16}, "notes_on_the_results": {"notes": ["The relaxed crystal is itself among the listed phases, one from Alexandria.", "No lower state came from starting with parallel or opposed spins."]}, "run_times": {"relaxation_and_ground_state": ["The learned potential PET-MAD, first guess at the structure, which DFT may not use (18 atoms): 16 s on 4 vCPUs (AMD EPYC).", "r²SCAN single point, 3 runs (18 atoms): from 13 s (150 k-points, light settings) to 17 s (36 k-points, spin-polarised) on 4 vCPUs (AMD EPYC), summing to 45 s.", "r²SCAN single point, 9 runs: from 7 s (18 atoms, 324 k-points) to 37 s (36 atoms, 108 k-points, spin-polarised, light settings) on 16 vCPUs, summing to 2.2 min.", "r²SCAN relaxation (18 atoms, 175 k-points, 5 steps): 11 s on 16 vCPUs (AMD EPYC).", "r²SCAN single point with band energies (18 atoms, 175 k-points, bands at 78 k-points): 14 s on 16 vCPUs (AMD EPYC).", "Together these used 46 vCPU-minutes."]}}